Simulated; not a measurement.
{"material": "monolayer SnSe₂ on Tl(0001)", "family": "contacts to monolayer semiconductors", "design": {"channel": "SnSe2", "contact": "Tl", "face": null}, "system": "monolayer SnSe₂ on Tl(0001)", "channel": "SnSe₂", "contact": "Tl", "contact_structure": "hcp", "contact_face": "(0001)", "method": "One unstrained sheet on a slab of the contact, relaxed in r²SCAN+rVV10 by our DFT code, with 0.1 eV of Gaussian smearing, from a structure that the learned potential PET-MAD had chosen and relaxed. The Fermi level and the electrostatic potential are from r²SCAN+rVV10 single points in our DFT code. The work of separation is from r²SCAN+rVV10 single points on the whole and its two parts, in our DFT code. The free sheet's HSE06 band edges, from our DFT code, with corrections for spin–orbit coupling and the k-mesh from r²SCAN+rVV10 in VASP 6.6.1 (our patched build), are placed by the electrostatic potential at the sheet's innermost atoms. The values are the cells' weighted mean. The sheet can shift the work function even of this contact's underside, so that is taken from a single point on each bare slab, with the contact's atoms left in place, in r²SCAN+rVV10 in our DFT code. The change in the vacuum level is counted from that bare underside too, so it includes any change that the sheet makes by moving the contact's top atoms.", "check_against_measurements": {"summary": "Against published spectra of 18 monolayers on clean conductors (such as those of Bruix et al.), hole barriers were 0.20 eV off (root mean square, and 0.64 at worst), and the change from one channel to another 0.13 eV off, while three monolayer transistors' electron barriers (Xing et al. and Liu et al.) were 0.16 to 0.63 eV under the calculated ones. The change from one contact to another is much less sure: in those spectra it was 0.23 eV off, no better than predicting no change (0.20), and in devices, mostly of thicker flakes that were calculated as one sheet, it was 0.34 eV off against 0.42, a gain that rests on one laboratory's series, with only 5 of 14 large calculated changes measured at half their size or more. One more measured contact gave no result, as its relaxation didn't settle. A later comparison, with one spectrum each of MoSSe, WSSe, PtTe₂, phosphorene, arsenene and PbI₂ (such as that of Sakano et al.), was worse: their hole barriers were 0.38 eV off (0.73 for phosphorene), and a change of channel 0.41 eV, against 0.73 for predicting none. Beyond those, only the dichalcogenides of Mo and W, PtSe₂, InSe and GaSe were compared. The other properties, the metallic compounds and most of the other contacts weren't.", "properties": {"electron barrier": {"bar": "missed, with an error of 0.23 eV in a change of contact in spectra, against 0.20 for predicting no change, though it met the bar in devices and, over all the spectra, for a change of channel", "least_change_taken_as_resolved": "0.45 eV"}, "hole barrier": {"bar": "missed, with an error of 0.23 eV in a change of contact in spectra, against 0.20 for predicting no change, though it met the bar in devices and, over all the spectra, for a change of channel", "least_change_taken_as_resolved": "0.45 eV"}}, "failed": {"a barrier's change between two contacts, against spectra": "an error in a change of 0.23 eV, against a bar of 0.40 and 0.20 for predicting no change, though it beat that against devices"}}, "limits": "This is an ideal, clean and static contact to an undoped sheet, unlike a metal that is evaporated straight onto one. The free sheet's edges are moved rigidly, which leaves out the contact's screening of the gap and the mixing of their states. Barriers read from transistors can be far lower. Only pure Fe, Co and Ni have spin, and no charge density wave is looked for, though a contact's free top layer can relax into one. A thin slab's work function and the change in its vacuum level swing with its thickness, and the sheet can settle differently on each slab. Here the two slabs' changes are 0.20 eV apart (5.6% of the work function).", "definitions": "The electron barrier is the sheet's conduction edge less the Fermi level, and the hole barrier the Fermi level less its valence edge. The spacing is between the two facing planes of atoms. The work of separation parts the two without letting either relax.", "free_sheet": {"structure": "1T", "lattice_A": [3.816, 3.816], "ionisation_energy_eV": 6.482, "electron_affinity_eV": 5.047}, "values": {"electron_barrier_eV": 0.048, "hole_barrier_eV": 1.387, "work_function_of_slab_underside_eV": 3.564, "vacuum_level_change_on_adding_sheet_eV": 1.508, "rigid_work_of_separation_J_per_m2": 0.752, "spacing_between_outer_planes_A": 2.722}, "cells": [{"contact_thickness": "4 planes", "contact_strains": [-0.0017, -0.0017], "area_A2": 201.79, "weight": 0.5, "values": {"electron_barrier_eV": 0.066, "hole_barrier_eV": 1.369, "work_function_of_slab_underside_eV": 3.484, "vacuum_level_change_on_adding_sheet_eV": 1.608, "rigid_work_of_separation_J_per_m2": 0.713, "spacing_between_outer_planes_A": 2.748}, "largest_force_eV_per_A": 0.019, "structure_from_learned_potential": {"cell_A": [[15.265, 0.0, 0.0], [-7.632, 13.22, 0.0], [0.0, 0.0, 28.561]], "symbols": ["Sn", "Se", "Se", "Sn", "Se", "Se", "Sn", "Se", "Se", "Sn", "Se", "Se", "Sn", "Se", "Se", "Sn", "Se", "Se", "Sn", "Se", "Se", "Sn", "Se", "Se", "Sn", "Se", "Se", "Sn", "Se", "Se", "Sn", "Se", "Se", "Sn", "Se", "Se", "Sn", "Se", "Se", "Sn", "Se", "Se", "Sn", "Se", "Se", "Sn", "Se", "Se", "Tl", "Tl", "Tl", "Tl", "Tl", "Tl", "Tl", "Tl", "Tl", "Tl", "Tl", "Tl", "Tl", "Tl", "Tl", "Tl", "Tl", "Tl", "Tl", "Tl", "Tl", "Tl", "Tl", "Tl", "Tl", "Tl", "Tl", "Tl", "Tl", "Tl", "Tl", "Tl", "Tl", "Tl", "Tl", "Tl", "Tl", "Tl", "Tl", "Tl", "Tl", "Tl", "Tl", "Tl", "Tl", "Tl", "Tl", "Tl", "Tl", "Tl", "Tl", "Tl", "Tl", "Tl", "Tl", "Tl", "Tl", "Tl", "Tl", "Tl", "Tl", "Tl", "Tl", "Tl", "Tl", "Tl", "Tl", "Tl", "Tl", "Tl", "Tl", "Tl", "Tl", "Tl", "Tl", "Tl"], "positions_A": [[1.166, 12.36, 20.026], [1.164, 14.58, 21.552], [3.068, 13.453, 18.336], [-0.746, 15.663, 19.984], [-0.763, 17.864, 21.548], [1.151, 16.775, 18.351], [-2.655, 18.961, 19.969], [-2.655, 21.167, 21.528], [-0.744, 20.072, 18.334], [-4.569, 22.282, 19.986], [-4.555, 24.473, 21.56], [-2.65, 23.371, 18.344], [4.976, 12.352, 19.992], [4.971, 14.567, 21.531], [6.88, 13.455, 18.35], [3.063, 15.665, 19.97], [3.079, 17.86, 21.544], [4.981, 16.764, 18.318], [1.158, 18.972, 20.018], [1.157, 21.179, 21.561], [3.061, 20.063, 18.328], [-0.738, 22.276, 19.989], [-0.746, 24.478, 21.55], [1.163, 23.379, 18.35], [8.789, 12.365, 19.988], [8.783, 14.558, 21.559], [10.694, 13.469, 18.335], [6.894, 15.664, 19.985], [6.887, 17.868, 21.539], [8.803, 16.765, 18.328], [4.978, 18.969, 19.983], [4.979, 21.17, 21.544], [6.886, 20.071, 18.359], [3.065, 22.266, 19.999], [3.074, 24.487, 21.532], [4.968, 23.367, 18.324], [12.613, 12.363, 19.964], [12.623, 14.551, 21.548], [14.534, 13.462, 18.344], [10.7, 15.663, 20.027], [10.703, 17.884, 21.55], [12.603, 16.749, 18.349], [8.796, 18.97, 19.986], [8.79, 21.177, 21.54], [10.699, 20.077, 18.323], [6.883, 22.274, 19.981], [6.868, 24.473, 21.545], [8.786, 23.387, 18.332], [-4.44, 11.769, 15.539], [-3.992, 8.374, 15.497], [-1.159, 10.463, 15.481], [1.581, 12.506, 15.517], [-0.827, 6.968, 15.298], [2.005, 8.979, 15.465], [4.79, 11.185, 15.374], [-0.459, 3.504, 15.497], [2.381, 5.503, 15.469], [5.181, 7.677, 15.575], [7.973, 9.71, 15.359], [0.038, -0.012, 15.336], [2.784, 2.095, 15.525], [5.665, 4.228, 15.373], [8.456, 6.264, 15.495], [5.94, 0.731, 15.392], [8.832, 2.715, 15.347], [11.595, 4.891, 15.513], [12.08, 1.402, 15.553], [-2.41, 12.06, 12.53], [-2.009, 8.581, 12.53], [0.803, 10.668, 12.53], [3.615, 12.756, 12.53], [1.205, 7.19, 12.53], [4.017, 9.277, 12.53], [6.829, 11.364, 12.53], [1.607, 3.711, 12.53], [4.419, 5.798, 12.53], [7.231, 7.885, 12.53], [-5.222, 9.973, 12.53], [2.009, 0.232, 12.53], [4.82, 2.319, 12.53], [7.632, 4.407, 12.53], [10.444, 6.494, 12.53], [8.034, 0.928, 12.53], [10.846, 3.015, 12.53], [-1.607, 5.102, 12.53], [14.06, 1.624, 12.53], [-4.419, 11.828, 9.793], [-4.017, 8.349, 9.793], [-1.205, 10.437, 9.793], [1.607, 12.524, 9.793], [-0.803, 6.958, 9.793], [2.009, 9.045, 9.793], [4.82, 11.132, 9.793], [-0.402, 3.479, 9.793], [2.41, 5.566, 9.793], [5.222, 7.654, 9.793], [8.034, 9.741, 9.793], [0.0, 0.0, 9.793], [2.812, 2.087, 9.793], [5.624, 4.175, 9.793], [8.436, 6.262, 9.793], [6.026, 0.696, 9.793], [8.838, 2.783, 9.793], [11.649, 4.87, 9.793], [12.051, 1.392, 9.793], [-2.41, 12.06, 7.0], [-2.009, 8.581, 7.0], [0.803, 10.668, 7.0], [3.615, 12.756, 7.0], [1.205, 7.19, 7.0], [4.017, 9.277, 7.0], [6.829, 11.364, 7.0], [1.607, 3.711, 7.0], [4.419, 5.798, 7.0], [7.231, 7.885, 7.0], [-5.222, 9.973, 7.0], [2.009, 0.232, 7.0], [4.82, 2.319, 7.0], [7.632, 4.407, 7.0], [10.444, 6.494, 7.0], [8.034, 0.928, 7.0], [10.846, 3.015, 7.0], [-1.607, 5.102, 7.0], [14.06, 1.624, 7.0]]}, "structure_after_dft": {"cell_A": [[15.265, 0.0, 0.0], [-7.632, 13.22, 0.0], [0.0, 0.0, 28.561]], "symbols": ["Sn", "Se", "Se", "Sn", "Se", "Se", "Sn", "Se", "Se", "Sn", "Se", "Se", "Sn", "Se", "Se", "Sn", "Se", "Se", "Sn", "Se", "Se", "Sn", "Se", "Se", "Sn", "Se", "Se", "Sn", "Se", "Se", "Sn", "Se", "Se", "Sn", "Se", "Se", "Sn", "Se", "Se", "Sn", "Se", "Se", "Sn", "Se", "Se", "Sn", "Se", "Se", "Tl", "Tl", "Tl", "Tl", "Tl", "Tl", "Tl", "Tl", "Tl", "Tl", "Tl", "Tl", "Tl", "Tl", "Tl", "Tl", "Tl", "Tl", "Tl", "Tl", "Tl", "Tl", "Tl", "Tl", "Tl", "Tl", "Tl", "Tl", "Tl", "Tl", "Tl", "Tl", "Tl", "Tl", "Tl", "Tl", "Tl", "Tl", "Tl", "Tl", "Tl", "Tl", "Tl", "Tl", "Tl", "Tl", "Tl", "Tl", "Tl", "Tl", "Tl", "Tl", "Tl", "Tl", "Tl", "Tl", "Tl", "Tl", "Tl", "Tl", "Tl", "Tl", "Tl", "Tl", "Tl", "Tl", "Tl", "Tl", "Tl", "Tl", "Tl", "Tl", "Tl", "Tl", "Tl", "Tl"], "positions_A": [[1.174, 12.364, 19.892], [1.16, 14.589, 21.405], [3.078, 13.453, 18.18], [-0.745, 15.664, 19.809], [-0.766, 17.856, 21.398], [1.158, 16.799, 18.183], [-2.66, 18.959, 19.809], [-2.656, 21.166, 21.379], [-0.736, 20.077, 18.174], [-4.572, 22.286, 19.837], [-4.55, 24.47, 21.435], [-2.649, 23.372, 18.189], [4.976, 12.348, 19.855], [4.974, 14.57, 21.391], [6.876, 13.461, 18.199], [3.066, 15.673, 19.818], [3.078, 17.86, 21.413], [4.991, 16.77, 18.163], [1.157, 18.98, 19.887], [1.16, 21.185, 21.434], [3.06, 20.062, 18.179], [-0.732, 22.278, 19.842], [-0.742, 24.476, 21.411], [1.175, 23.38, 18.194], [8.789, 12.368, 19.843], [8.783, 14.553, 21.434], [10.691, 13.469, 18.173], [6.898, 15.669, 19.845], [6.888, 17.87, 21.408], [8.808, 16.764, 18.179], [4.976, 18.966, 19.844], [4.986, 21.172, 21.409], [6.891, 20.068, 18.214], [3.072, 22.261, 19.854], [3.081, 24.483, 21.386], [4.972, 23.359, 18.16], [12.621, 12.36, 19.805], [12.634, 14.55, 21.399], [14.553, 13.453, 18.169], [10.697, 15.658, 19.895], [10.711, 17.882, 21.419], [12.586, 16.743, 18.174], [8.805, 18.97, 19.85], [8.794, 21.178, 21.403], [10.693, 20.082, 18.162], [6.884, 22.281, 19.835], [6.873, 24.475, 21.407], [8.793, 23.397, 18.175], [-4.441, 11.76, 15.486], [-4.002, 8.39, 15.482], [-1.153, 10.432, 15.401], [1.513, 12.487, 15.64], [-0.821, 6.974, 15.255], [2.029, 8.98, 15.421], [4.796, 11.249, 15.349], [-0.45, 3.493, 15.45], [2.359, 5.521, 15.402], [5.186, 7.693, 15.55], [7.93, 9.691, 15.331], [0.103, -0.027, 15.314], [2.831, 2.161, 15.655], [5.722, 4.256, 15.318], [8.509, 6.21, 15.56], [5.915, 0.764, 15.327], [8.838, 2.663, 15.3], [11.632, 4.908, 15.436], [12.097, 1.4, 15.509], [-2.41, 12.06, 12.578], [-2.009, 8.581, 12.578], [0.803, 10.668, 12.578], [3.615, 12.756, 12.578], [1.205, 7.19, 12.578], [4.017, 9.277, 12.578], [6.829, 11.364, 12.578], [1.607, 3.711, 12.578], [4.419, 5.798, 12.578], [7.231, 7.885, 12.578], [-5.222, 9.973, 12.578], [2.009, 0.232, 12.578], [4.82, 2.319, 12.578], [7.632, 4.407, 12.578], [10.444, 6.494, 12.578], [8.034, 0.928, 12.578], [10.846, 3.015, 12.578], [-1.607, 5.102, 12.578], [14.06, 1.624, 12.578], [-4.419, 11.828, 9.936], [-4.017, 8.349, 9.936], [-1.205, 10.437, 9.936], [1.607, 12.524, 9.936], [-0.803, 6.958, 9.936], [2.009, 9.045, 9.936], [4.82, 11.132, 9.936], [-0.402, 3.479, 9.936], [2.41, 5.566, 9.936], [5.222, 7.654, 9.936], [8.034, 9.741, 9.936], [0.0, 0.0, 9.936], [2.812, 2.087, 9.936], [5.624, 4.175, 9.936], [8.436, 6.262, 9.936], [6.026, 0.696, 9.936], [8.838, 2.783, 9.936], [11.649, 4.87, 9.936], [12.051, 1.392, 9.936], [-2.41, 12.06, 7.208], [-2.009, 8.581, 7.208], [0.803, 10.668, 7.208], [3.615, 12.756, 7.208], [1.205, 7.19, 7.208], [4.017, 9.277, 7.208], [6.829, 11.364, 7.208], [1.607, 3.711, 7.208], [4.419, 5.798, 7.208], [7.231, 7.885, 7.208], [-5.222, 9.973, 7.208], [2.009, 0.232, 7.208], [4.82, 2.319, 7.208], [7.632, 4.407, 7.208], [10.444, 6.494, 7.208], [8.034, 0.928, 7.208], [10.846, 3.015, 7.208], [-1.607, 5.102, 7.208], [14.06, 1.624, 7.208]]}}, {"contact_thickness": "5 planes", "contact_strains": [-0.0017, -0.0017], "area_A2": 201.79, "weight": 0.5, "values": {"electron_barrier_eV": 0.03, "hole_barrier_eV": 1.405, "work_function_of_slab_underside_eV": 3.644, "vacuum_level_change_on_adding_sheet_eV": 1.409, "rigid_work_of_separation_J_per_m2": 0.791, "spacing_between_outer_planes_A": 2.695}, "largest_force_eV_per_A": 0.031, "structure_from_learned_potential": {"cell_A": [[15.265, 0.0, 0.0], [-7.632, 13.22, 0.0], [0.0, 0.0, 31.342]], "symbols": ["Sn", "Se", "Se", "Sn", "Se", "Se", "Sn", "Se", "Se", "Sn", "Se", "Se", "Sn", "Se", "Se", "Sn", "Se", "Se", "Sn", "Se", "Se", "Sn", "Se", "Se", "Sn", "Se", "Se", "Sn", "Se", "Se", "Sn", "Se", "Se", "Sn", "Se", "Se", "Sn", "Se", "Se", "Sn", "Se", "Se", "Sn", "Se", "Se", "Sn", "Se", "Se", "Tl", "Tl", "Tl", "Tl", "Tl", "Tl", "Tl", "Tl", "Tl", "Tl", "Tl", "Tl", "Tl", "Tl", "Tl", "Tl", "Tl", "Tl", "Tl", "Tl", "Tl", "Tl", "Tl", "Tl", "Tl", "Tl", "Tl", "Tl", "Tl", "Tl", "Tl", "Tl", "Tl", "Tl", "Tl", "Tl", "Tl", "Tl", "Tl", "Tl", "Tl", "Tl", "Tl", "Tl", "Tl", "Tl", "Tl", "Tl", "Tl", "Tl", "Tl", "Tl", "Tl", "Tl", "Tl", "Tl", "Tl", "Tl", "Tl", "Tl", "Tl", "Tl", "Tl", "Tl", "Tl", "Tl", "Tl", "Tl", "Tl", "Tl", "Tl", "Tl", "Tl", "Tl", "Tl", "Tl", "Tl", "Tl", "Tl", "Tl", "Tl", "Tl", "Tl", "Tl", "Tl", "Tl", "Tl", "Tl", "Tl", "Tl", "Tl", "Tl", "Tl", "Tl", "Tl"], "positions_A": [[3.696, 9.647, 22.751], [3.709, 11.838, 24.327], [5.615, 10.742, 21.122], [1.782, 12.946, 22.811], [1.784, 15.171, 24.328], [3.681, 14.037, 21.123], [-0.12, 16.253, 22.756], [-0.131, 18.46, 24.315], [1.784, 17.363, 21.096], [-2.034, 19.564, 22.755], [-2.048, 21.756, 24.326], [-0.128, 20.674, 21.102], [7.512, 9.644, 22.809], [7.508, 11.868, 24.327], [9.414, 10.74, 21.113], [5.6, 12.948, 22.749], [5.582, 15.143, 24.326], [7.501, 14.063, 21.124], [3.692, 16.247, 22.751], [3.693, 18.453, 24.31], [5.604, 17.354, 21.112], [1.776, 19.567, 22.77], [1.794, 21.76, 24.342], [3.694, 20.656, 21.122], [11.322, 9.636, 22.768], [11.32, 11.85, 24.309], [13.227, 10.742, 21.122], [9.411, 12.952, 22.752], [9.428, 15.144, 24.327], [11.328, 14.045, 21.094], [7.506, 16.257, 22.807], [7.504, 18.468, 24.342], [9.405, 17.346, 21.1], [5.608, 19.56, 22.766], [5.6, 21.763, 24.324], [7.508, 20.662, 21.125], [15.134, 9.65, 22.765], [15.129, 11.841, 24.341], [17.045, 10.751, 21.112], [13.243, 12.95, 22.766], [13.236, 15.156, 24.314], [15.153, 14.046, 21.1], [11.321, 16.251, 22.758], [11.327, 18.454, 24.316], [13.232, 17.354, 21.132], [9.412, 19.548, 22.772], [9.418, 21.768, 24.31], [11.314, 20.657, 21.096], [-4.391, 11.839, 18.378], [-4.049, 8.407, 18.155], [-1.171, 10.422, 18.143], [1.566, 12.533, 18.33], [-0.868, 6.921, 18.146], [1.972, 8.986, 18.369], [4.718, 11.169, 18.171], [-0.397, 3.491, 18.315], [2.449, 5.598, 18.29], [5.265, 7.688, 18.289], [8.007, 9.716, 18.318], [-0.007, -0.084, 18.158], [2.732, 2.123, 18.291], [5.605, 4.179, 18.097], [8.418, 6.189, 18.281], [5.941, 0.729, 18.284], [8.81, 2.705, 18.276], [11.59, 4.908, 18.385], [12.102, 1.449, 18.171], [-2.41, 12.06, 15.332], [-2.009, 8.581, 15.332], [0.803, 10.668, 15.332], [3.615, 12.756, 15.332], [1.205, 7.19, 15.332], [4.017, 9.277, 15.332], [6.829, 11.364, 15.332], [1.607, 3.711, 15.332], [4.419, 5.798, 15.332], [7.231, 7.885, 15.332], [-5.222, 9.973, 15.332], [2.009, 0.232, 15.332], [4.82, 2.319, 15.332], [7.632, 4.407, 15.332], [10.444, 6.494, 15.332], [8.034, 0.928, 15.332], [10.846, 3.015, 15.332], [-1.607, 5.102, 15.332], [14.06, 1.624, 15.332], [-4.419, 11.828, 12.563], [-4.017, 8.349, 12.563], [-1.205, 10.437, 12.563], [1.607, 12.524, 12.563], [-0.803, 6.958, 12.563], [2.009, 9.045, 12.563], [4.82, 11.132, 12.563], [-0.402, 3.479, 12.563], [2.41, 5.566, 12.563], [5.222, 7.654, 12.563], [8.034, 9.741, 12.563], [0.0, 0.0, 12.563], [2.812, 2.087, 12.563], [5.624, 4.175, 12.563], [8.436, 6.262, 12.563], [6.026, 0.696, 12.563], [8.838, 2.783, 12.563], [11.649, 4.87, 12.563], [12.051, 1.392, 12.563], [-2.41, 12.06, 9.815], [-2.009, 8.581, 9.815], [0.803, 10.668, 9.815], [3.615, 12.756, 9.815], [1.205, 7.19, 9.815], [4.017, 9.277, 9.815], [6.829, 11.364, 9.815], [1.607, 3.711, 9.815], [4.419, 5.798, 9.815], [7.231, 7.885, 9.815], [-5.222, 9.973, 9.815], [2.009, 0.232, 9.815], [4.82, 2.319, 9.815], [7.632, 4.407, 9.815], [10.444, 6.494, 9.815], [8.034, 0.928, 9.815], [10.846, 3.015, 9.815], [-1.607, 5.102, 9.815], [14.06, 1.624, 9.815], [-4.419, 11.828, 7.0], [-4.017, 8.349, 7.0], [-1.205, 10.437, 7.0], [1.607, 12.524, 7.0], [-0.803, 6.958, 7.0], [2.009, 9.045, 7.0], [4.82, 11.132, 7.0], [-0.402, 3.479, 7.0], [2.41, 5.566, 7.0], [5.222, 7.654, 7.0], [8.034, 9.741, 7.0], [0.0, 0.0, 7.0], [2.812, 2.087, 7.0], [5.624, 4.175, 7.0], [8.436, 6.262, 7.0], [6.026, 0.696, 7.0], [8.838, 2.783, 7.0], [11.649, 4.87, 7.0], [12.051, 1.392, 7.0]]}, "structure_after_dft": {"cell_A": [[15.265, 0.0, 0.0], [-7.632, 13.22, 0.0], [0.0, 0.0, 31.342]], "symbols": ["Sn", "Se", "Se", "Sn", "Se", "Se", "Sn", "Se", "Se", "Sn", "Se", "Se", "Sn", "Se", "Se", "Sn", "Se", "Se", "Sn", "Se", "Se", "Sn", "Se", "Se", "Sn", "Se", "Se", "Sn", "Se", "Se", "Sn", "Se", "Se", "Sn", "Se", "Se", "Sn", "Se", "Se", "Sn", "Se", "Se", "Sn", "Se", "Se", "Sn", "Se", "Se", "Tl", "Tl", "Tl", "Tl", "Tl", "Tl", "Tl", "Tl", "Tl", "Tl", "Tl", "Tl", "Tl", "Tl", "Tl", "Tl", "Tl", "Tl", "Tl", "Tl", "Tl", "Tl", "Tl", "Tl", "Tl", "Tl", "Tl", "Tl", "Tl", "Tl", "Tl", "Tl", "Tl", "Tl", "Tl", "Tl", "Tl", "Tl", "Tl", "Tl", "Tl", "Tl", "Tl", "Tl", "Tl", "Tl", "Tl", "Tl", "Tl", "Tl", "Tl", "Tl", "Tl", "Tl", "Tl", "Tl", "Tl", "Tl", "Tl", "Tl", "Tl", "Tl", "Tl", "Tl", "Tl", "Tl", "Tl", "Tl", "Tl", "Tl", "Tl", "Tl", "Tl", "Tl", "Tl", "Tl", "Tl", "Tl", "Tl", "Tl", "Tl", "Tl", "Tl", "Tl", "Tl", "Tl", "Tl", "Tl", "Tl", "Tl", "Tl", "Tl", "Tl", "Tl", "Tl"], "positions_A": [[3.703, 9.648, 22.52], [3.724, 11.835, 24.116], [5.644, 10.741, 20.884], [1.777, 12.937, 22.623], [1.79, 15.17, 24.129], [3.667, 14.018, 20.882], [-0.109, 16.256, 22.552], [-0.135, 18.458, 24.114], [1.775, 17.373, 20.856], [-2.038, 19.569, 22.549], [-2.046, 21.759, 24.125], [-0.132, 20.683, 20.877], [7.526, 9.645, 22.618], [7.506, 11.88, 24.115], [9.425, 10.734, 20.877], [5.601, 12.949, 22.522], [5.576, 15.134, 24.113], [7.494, 14.091, 20.887], [3.689, 16.244, 22.519], [3.695, 18.451, 24.092], [5.612, 17.368, 20.876], [1.77, 19.571, 22.563], [1.802, 21.754, 24.159], [3.699, 20.646, 20.9], [11.317, 9.627, 22.561], [11.32, 11.851, 24.092], [13.218, 10.745, 20.902], [9.41, 12.959, 22.522], [9.427, 15.141, 24.129], [11.342, 14.052, 20.854], [7.503, 16.27, 22.619], [7.508, 18.478, 24.158], [9.405, 17.339, 20.877], [5.62, 19.56, 22.558], [5.602, 21.762, 24.118], [7.52, 20.675, 20.904], [15.132, 9.66, 22.561], [15.123, 11.837, 24.159], [17.034, 10.75, 20.878], [13.25, 12.956, 22.559], [13.24, 15.162, 24.113], [15.165, 14.05, 20.878], [11.32, 16.243, 22.554], [11.334, 18.448, 24.116], [13.234, 17.354, 20.925], [9.417, 19.542, 22.566], [9.423, 21.768, 24.095], [11.317, 20.646, 20.855], [-4.406, 11.846, 18.267], [-4.029, 8.463, 18.1], [-1.106, 10.398, 18.092], [1.626, 12.617, 18.354], [-0.897, 6.896, 18.087], [2.009, 9.017, 18.25], [4.722, 11.18, 18.079], [-0.337, 3.409, 18.334], [2.41, 5.633, 18.236], [5.269, 7.627, 18.183], [7.931, 9.706, 18.334], [0.009, -0.106, 18.076], [2.808, 2.153, 18.183], [5.623, 4.183, 18.009], [8.491, 6.216, 18.223], [5.955, 0.674, 18.218], [8.78, 2.745, 18.169], [11.62, 4.882, 18.262], [12.133, 1.454, 18.087], [-2.41, 12.06, 15.35], [-2.009, 8.581, 15.35], [0.803, 10.668, 15.35], [3.615, 12.756, 15.35], [1.205, 7.19, 15.35], [4.017, 9.277, 15.35], [6.829, 11.364, 15.35], [1.607, 3.711, 15.35], [4.419, 5.798, 15.35], [7.231, 7.885, 15.35], [-5.222, 9.973, 15.35], [2.009, 0.232, 15.35], [4.82, 2.319, 15.35], [7.632, 4.407, 15.35], [10.444, 6.494, 15.35], [8.034, 0.928, 15.35], [10.846, 3.015, 15.35], [-1.607, 5.102, 15.35], [14.06, 1.624, 15.35], [-4.419, 11.828, 12.654], [-4.017, 8.349, 12.654], [-1.205, 10.437, 12.654], [1.607, 12.524, 12.654], [-0.803, 6.958, 12.654], [2.009, 9.045, 12.654], [4.82, 11.132, 12.654], [-0.402, 3.479, 12.654], [2.41, 5.566, 12.654], [5.222, 7.654, 12.654], [8.034, 9.741, 12.654], [0.0, 0.0, 12.654], [2.812, 2.087, 12.654], [5.624, 4.175, 12.654], [8.436, 6.262, 12.654], [6.026, 0.696, 12.654], [8.838, 2.783, 12.654], [11.649, 4.87, 12.654], [12.051, 1.392, 12.654], [-2.41, 12.06, 10.018], [-2.009, 8.581, 10.018], [0.803, 10.668, 10.018], [3.615, 12.756, 10.018], [1.205, 7.19, 10.018], [4.017, 9.277, 10.018], [6.829, 11.364, 10.018], [1.607, 3.711, 10.018], [4.419, 5.798, 10.018], [7.231, 7.885, 10.018], [-5.222, 9.973, 10.018], [2.009, 0.232, 10.018], [4.82, 2.319, 10.018], [7.632, 4.407, 10.018], [10.444, 6.494, 10.018], [8.034, 0.928, 10.018], [10.846, 3.015, 10.018], [-1.607, 5.102, 10.018], [14.06, 1.624, 10.018], [-4.419, 11.828, 7.301], [-4.017, 8.349, 7.301], [-1.205, 10.437, 7.301], [1.607, 12.524, 7.301], [-0.803, 6.958, 7.301], [2.009, 9.045, 7.301], [4.82, 11.132, 7.301], [-0.402, 3.479, 7.301], [2.41, 5.566, 7.301], [5.222, 7.654, 7.301], [8.034, 9.741, 7.301], [0.0, 0.0, 7.301], [2.812, 2.087, 7.301], [5.624, 4.175, 7.301], [8.436, 6.262, 7.301], [6.026, 0.696, 7.301], [8.838, 2.783, 7.301], [11.649, 4.87, 7.301], [12.051, 1.392, 7.301]]}}], "notes_on_the_results": {"notes": ["in the slab's own method the sheet's conduction edge lies at −0.14 eV from the Fermi level, so with 0.1 eV of smearing electrons enter that band and hold the Fermi level there; the electron barrier uses HSE06's edge with its spin–orbit shift, which lies at +0.19 eV from that one"]}, "run_times": ["starting structure from the learned potential PET-MAD, 2 runs (124 to 143 atoms): 30 to 44 s each on 16 vCPUs (AMD EPYC).", "r²SCAN+rVV10 relaxation in our DFT code, 2 runs (124 to 143 atoms): 891 to 1,356 s each on 60 vCPUs (Intel Xeon).", "r²SCAN+rVV10 single point in our DFT code, 2 runs (124 to 143 atoms): 202 to 263 s each on 60 vCPUs (AMD EPYC, Intel Xeon).", "r²SCAN+rVV10 single points on the whole and its two parts in our DFT code, 2 runs (124 to 143 atoms): 362 to 393 s each on 60 vCPUs (AMD EPYC).", "single point in r²SCAN+rVV10, in our DFT code (76 atoms): 76 s on 16 vCPUs (AMD EPYC).", "single point in r²SCAN+rVV10, in our DFT code (95 atoms): 90 s on 32 vCPUs (AMD EPYC)."]}